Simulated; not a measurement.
{"material": "amorphous Sb₂₀Te₆₆Se₁₄", "family": "selector and phase-change alloys", "design": {"base": "Te", "second": "Sb", "second_percent": 20, "third": "Se", "third_percent": 14, "fourth": null, "fourth_percent": 0}, "nominal_atomic_percent": {"Sb": 20.0, "Se": 14.0, "Te": 66.0}, "method": "One cell of this glass. A learned potential (a NEP) made a melt of about 100 atoms at 1400 K. The DFT code then cooled it on r²SCAN+rVV10's own forces, from 1200 to 300 K at 14 K/ps under 0.3 GPa, at Γ, with large-core PAW datasets, a cutoff of 300 eV, a smearing of 0.15 eV, steps of 10 fs and a loose convergence of the electrons. It then relaxed the atoms and the volume at 0 K, with its usual datasets. One cell's values scatter about the glass's. The load was chosen to bring six trial glasses near their measured densities when a learned potential cooled them. So fast a quench leaves more disorder than a real glass has, and the composition may really crystallise or unmix. The DFT code calculated the cells in r²SCAN+rVV10 at Γ, without spin. A cell counts as relaxed if no force is over 0.15 eV/Å. A learned potential proposes how the ions follow a strain or a field, and directions in which it slides are pinned. That can leave one cell's modulus a fifth too high. The moduli are Voigt's averages, an upper bound. Neighbours are counted within 0.4 Å of the sum of their covalent radii but not across four-membered rings, and their means are over the atoms. The mean bond length averages each kind of bond's median. The formation energy is from the elements' crystals, in the same build and at the same cutoff but on their own k-meshes, with no correction. The electrons' responses are plain r²SCAN's. ε∞ and the Born charges are by perturbation theory, on a shifted 2×2×2 mesh. The spectrum is the DFT code's, of independent electrons on a 2×2×2 mesh, with the empty bands raised by HSE06's shift. Tauc's line is fitted where α is 100,000 to 400,000 per cm. The index is at 1550 nm, from that spectrum alone. The index leaves out the defects' absorption, below the Tauc gap or under 0.25 eV in r²SCAN. From that cut up to the foot of the range of Tauc's fit, or to 0.2 eV above the cut if that is higher, ε₂ is capped by a curve of Tauc's form, (1 − cut/E)², which is scaled to meet the spectrum there, so that ε₂ falls to zero with no step. That shape is a choice. The cut, and the share of ε₂ that the cap keeps, are the whole glass's. A nearly gapless cell's index can be a fifth from the others'. In plain r²SCAN this cell's gap is 0.28 eV at Γ, but 0.09 eV on the spectrum's mesh, so a gap at Γ overstates its band gap.", "check_against_measurements": "None of these values has been checked against measurements.", "atoms_in_the_cell": {"Sb": 20, "Se": 14, "Te": 66}, "density_g_per_cm3": 5.663, "youngs_modulus_gpa": null, "mean_coordination": 2.32, "mean_bond_length_angstrom": 2.785, "formation_energy_ev_per_atom": 0.028, "refractive_index": 4.415, "tauc_gap_ev": 0.708, "bulk_modulus_gpa": null, "shear_modulus_gpa": null, "hse06_gap_between_levels_at_gamma_ev": 0.362, "failures": ["It gave no response to a field. Its gap in r²SCAN is under 0.25 eV, at Γ or on a 2×2×2 mesh, which is too narrow for a response to a field."], "structure_relaxed_by_dft": {"cubic_cell_side_angstrom": 15.194, "positions_angstrom": {"Sb": [[6.835, 7.253, 2.482], [10.736, 8.836, 10.355], [2.448, 12.794, 8.051], [6.223, 1.348, 8.19], [14.279, 4.54, 7.848], [5.04, 15.046, 12.168], [9.259, 3.111, 13.532], [10.918, 10.84, 6.893], [11.467, 7.243, 6.004], [15.089, 0.418, 9.0], [7.772, 13.096, 6.265], [3.084, 4.703, 2.134], [10.426, 7.292, 13.69], [6.717, 8.151, 6.374], [10.206, 2.65, 8.168], [4.741, 10.881, 3.981], [12.31, 3.616, 4.635], [7.997, 11.552, 9.841], [5.093, 0.601, 0.861], [11.152, 4.576, 1.273]], "Se": [[4.284, 13.709, 14.75], [13.525, 2.357, 6.589], [13.477, 5.958, 4.918], [5.306, 1.891, 13.813], [4.077, 5.448, 13.208], [12.429, 10.178, 8.906], [10.486, 1.125, 5.973], [8.641, 9.379, 8.439], [5.314, 6.571, 4.663], [8.978, 5.358, 15.087], [5.225, 1.924, 10.495], [1.906, 6.728, 5.862], [8.571, 0.922, 9.238], [9.694, 10.814, 11.696]], "Te": [[9.635, 4.545, 11.136], [4.623, 8.115, 0.926], [6.991, 10.261, 13.877], [1.897, 13.802, 1.508], [10.71, 7.926, 2.819], [1.99, 4.008, 13.548], [2.494, 1.122, 4.309], [8.118, 4.464, 7.257], [2.029, 12.205, 5.026], [12.806, 9.042, 12.562], [2.928, 7.757, 3.627], [14.142, 3.326, 2.47], [4.712, 5.084, 8.353], [8.106, 0.542, 5.304], [9.292, 5.684, 5.019], [8.156, 15.095, 0.406], [1.126, 5.736, 0.349], [1.16, 6.203, 10.737], [0.805, 10.6, 11.616], [2.411, 1.913, 1.523], [1.66, 4.29, 5.229], [13.179, 12.667, 12.334], [5.041, 10.529, 11.02], [4.276, 3.152, 5.112], [13.991, 3.414, 10.522], [7.572, 13.729, 12.379], [2.358, 4.044, 9.557], [10.867, 13.154, 4.061], [5.344, 4.671, 0.285], [2.539, 0.382, 7.602], [10.236, 11.605, 0.059], [12.096, 11.678, 2.04], [12.351, 7.169, 0.625], [12.433, 1.121, 10.324], [0.995, 10.311, 0.72], [3.03, 12.398, 11.206], [13.044, 6.258, 12.775], [14.927, 7.78, 8.941], [4.979, 10.341, 6.764], [11.975, 2.927, 14.336], [6.484, 7.43, 11.806], [5.697, 13.587, 3.741], [1.622, 0.479, 11.302], [11.8, 5.801, 8.451], [0.723, 9.921, 5.768], [14.902, 12.774, 8.765], [6.619, 3.186, 2.89], [2.008, 9.318, 8.182], [5.762, 13.723, 8.183], [4.875, 7.607, 9.362], [12.996, 12.485, 5.724], [0.096, 0.742, 13.567], [7.933, 12.862, 2.035], [13.372, 0.771, 1.744], [9.911, 0.182, 11.893], [14.979, 14.37, 3.336], [9.964, 13.185, 8.192], [0.199, 8.359, 2.495], [0.002, 13.314, 14.407], [6.87, 4.725, 11.587], [4.899, 10.875, 0.415], [8.758, 9.042, 0.594], [1.73, 8.915, 13.553], [11.484, 14.155, 13.932], [7.532, 9.639, 3.952], [9.0, 2.077, 1.994]]}}, "notes_on_the_results": {"why_null": "Values of youngs_modulus_gpa, bulk_modulus_gpa and shear_modulus_gpa that aren't known to be sound are left out."}, "run_times": ["melt and quench on a learned NEP in LAMMPS, and an anneal on PET-MAD-S 1.6, of which only 4 hot melts are used here, 6 runs (100 atoms): 613 to 881 s each on 4 vCPUs (Intel Xeon).", "r²SCAN+rVV10 dynamics in the DFT code, for one of a quench's four stages, 16 runs (100 atoms): 175 to 302 s each on one H100.", "r²SCAN+rVV10 relaxation, 4 runs (100 atoms): 134 to 275 s each on 8 vCPUs (AMD EPYC).", "r²SCAN optical spectrum and HSE06 levels in the DFT code, 4 runs (100 atoms): 143 to 523 s each on 16 vCPUs (AMD EPYC, Intel Xeon).", "r²SCAN+rVV10 elastic constants in the DFT code, with the ions' moves proposed by the learned potential PET-MAD-S 1.6, 4 runs (100 atoms): 207 to 408 s each on 16 vCPUs (AMD EPYC, Intel Xeon).", "r²SCAN response to a field in the DFT code, 2 runs (100 atoms): 35 to 48 s each on one H100.", "r²SCAN+rVV10 force constants in the DFT code, along moves proposed by the learned potential PET-MAD-S 1.6 (100 atoms): 126 s on 16 vCPUs (AMD EPYC).", "r²SCAN+rVV10 force constants in the DFT code, with no result: 132 s on 16 vCPUs (Intel Xeon)."]}